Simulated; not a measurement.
{"material": "amorphous Ta₈₈Ba₁₂ oxide", "family": "optical oxide films and glasses", "design": {"base": "Ta", "second": "Ba", "second_percent": 12, "third": null, "third_percent": 0, "fourth": null, "fourth_percent": 0}, "nominal_atomic_percent": {"Ba": 3.61, "O": 69.88, "Ta": 26.51}, "method": "One cell of this glass, which learned potentials quenched from the melt and DFT then relaxed. One cell's values scatter about the glass's. Springs kept the hot anions from pairing. So fast a quench leaves more disorder than a real glass has, and the composition may really crystallise or unmix. VASP then calculated the cells in r²SCAN+rVV10 at one k-point, without spin. A cell counts as relaxed if no force is over 0.15 eV/Å. A learned potential proposes how the ions follow a strain or a field, and directions in which it slides are pinned. That can leave one cell's modulus a fifth too high. The moduli are Voigt's averages, an upper bound. Neighbours are counted within 1.32 times the cation's usual distance to its three nearest anions, and their means are over the cations. The mean bond length averages each kind of bond's median. The formation energy is from the elements' crystals and molecules, whose runs had their own cutoff and k-meshes, with no correction. The electrons' responses are plain r²SCAN's. The spectrum is of independent electrons on a finer mesh, with the empty bands raised by HSE06's shift. Tauc's line is fitted where α is 30,000 to 200,000 per cm, and no gap is given where it ends well below the cells' lowest transitions. The index is at 633 nm, from ε∞ in a finite field, with that spectrum's dispersion.", "check_against_measurements": {"summary": "Against measurements on dense films and bulk glasses of oxides and oxynitrides, this method's mean error, and its root-mean-square error in a change, were: density 1% low and 5% (45 cases); Young's modulus 18% low and 21% (29 cases); index 1% high and 3% (34 cases); dielectric constant κ 3% low and 37% (76 cases); Tauc gap 13% low and 23% (31 cases, and 1 with no value). Over amorphous materials of all sorts, they were 1% high and 2% for 50 bond lengths, and 1% high and 13% for 53 coordination numbers. No formation energy or thermal conductivity was compared.", "properties": {"density": {"bar": "met", "least_change_taken_as_resolved": "12%"}, "Young's modulus": {"bar": "missed, with an error in a change of 21% (23% among films), against a bar of 11% and 64% for predicting no change", "least_change_taken_as_resolved": "26%"}, "refractive index": {"bar": "missed, with an error in a change of 4.1% among films, against a bar of 3.5% and 19% for predicting no change", "least_change_taken_as_resolved": "7%"}, "dielectric constant κ": {"bar": "missed, with an error in a change of 37% (45% among films), against a bar of 15% and 90% for predicting no change", "least_change_taken_as_resolved": "57%"}, "Tauc gap": {"bar": "missed, with an error in a change of 23%, against a bar of 9% and 39% for predicting no change", "least_change_taken_as_resolved": "26%"}, "mean bond length": {"bar": "missed, with an error in a change of 2.7% among films, against a bar of 2% and 22% for predicting no change", "least_change_taken_as_resolved": "4%"}, "mean coordination number": {"bar": "missed, with an error in a change of 13% (15% among films), against a bar of 10% and 69% for predicting no change", "least_change_taken_as_resolved": "17%"}}}, "atoms_in_the_cell": {"Ba": 4, "O": 69, "Ta": 26}, "density_g_per_cm3": 7.81, "youngs_modulus_gpa": 88.289, "mean_coordination": 6.333, "mean_bond_length_angstrom": 2.131, "formation_energy_ev_per_atom": -3.088, "static_dielectric_constant": 20.529, "refractive_index": 2.112, "tauc_gap_ev": 4.44, "bulk_modulus_gpa": 84.101, "shear_modulus_gpa": 33.316, "electronic_dielectric_constant": 4.284, "hse06_gap_between_levels_at_gamma_ev": 4.593, "failures": [], "structure_from_the_learned_potential": {"cubic_cell_side_angstrom": 11.242, "positions_angstrom": {"Ba": [[7.943, 6.309, 9.83], [1.943, 7.922, 3.854], [5.554, 0.578, 8.83], [5.574, 6.739, 2.516]], "O": [[0.547, 4.194, 1.943], [10.645, 4.73, 7.475], [7.689, 8.917, 5.644], [3.925, 9.715, 9.773], [2.895, 4.997, 3.86], [0.09, 0.803, 4.232], [2.796, 3.972, 0.04], [7.922, 4.367, 7.95], [4.491, 4.167, 1.874], [3.997, 2.739, 4.804], [3.126, 10.819, 7.247], [1.853, 2.799, 3.678], [4.639, 2.278, 10.884], [7.148, 6.819, 7.336], [9.961, 4.309, 9.776], [9.879, 8.676, 2.405], [10.671, 9.475, 4.62], [1.263, 10.282, 2.605], [6.442, 6.366, 4.943], [4.46, 6.972, 7.152], [1.482, 5.761, 5.996], [8.988, 5.034, 5.312], [9.181, 2.29, 0.634], [2.462, 8.426, 6.236], [7.097, 9.859, 1.751], [7.576, 7.381, 0.937], [2.974, 7.146, 9.171], [0.943, 6.002, 10.929], [5.191, 9.322, 7.284], [1.984, 0.193, 11.061], [6.696, 3.265, 3.254], [10.173, 7.432, 6.301], [5.688, 0.679, 3.694], [9.637, 10.759, 1.04], [8.896, 4.82, 2.009], [4.944, 8.421, 4.53], [10.031, 2.43, 6.537], [2.892, 0.24, 4.388], [4.366, 10.864, 1.144], [0.083, 1.056, 1.82], [4.924, 4.643, 9.22], [9.897, 9.398, 7.993], [10.002, 1.721, 9.358], [6.775, 4.155, 0.432], [3.441, 8.312, 1.158], [10.931, 7.076, 8.888], [2.963, 1.853, 8.944], [9.603, 8.408, 10.695], [2.675, 1.948, 1.646], [8.029, 1.659, 8.063], [9.363, 11.16, 6.445], [7.833, 10.608, 9.412], [9.409, 2.793, 3.423], [6.17, 3.88, 5.984], [2.421, 6.003, 1.732], [1.916, 4.768, 8.675], [4.433, 6.107, 11.231], [10.839, 6.228, 3.839], [8.974, 0.053, 3.675], [1.433, 8.638, 10.974], [1.45, 9.293, 8.488], [10.654, 10.805, 9.931], [7.678, 1.748, 5.28], [0.67, 2.401, 10.837], [1.942, 2.275, 6.331], [6.839, 1.489, 1.231], [3.569, 4.437, 6.645], [0.15, 4.0, 4.855], [5.172, 1.214, 6.375]], "Ta": [[3.289, 0.983, 6.083], [9.333, 3.153, 8.151], [1.698, 0.96, 3.041], [9.466, 1.504, 4.931], [9.178, 0.085, 8.498], [2.662, 6.858, 0.082], [2.574, 4.025, 2.181], [10.85, 5.732, 5.84], [2.22, 3.959, 5.335], [8.67, 8.861, 1.017], [0.251, 5.344, 9.336], [10.448, 4.516, 3.128], [3.025, 9.906, 0.079], [4.876, 4.12, 11.197], [5.855, 2.378, 4.86], [5.985, 0.082, 1.998], [2.563, 2.051, 10.664], [5.912, 8.061, 6.022], [3.661, 5.516, 8.146], [9.496, 9.208, 6.027], [11.224, 8.936, 9.497], [7.369, 5.304, 6.21], [7.852, 3.211, 1.764], [10.508, 10.547, 2.847], [10.538, 1.168, 0.045], [3.286, 8.815, 7.75]]}}, "structure_relaxed_by_dft": {"cubic_cell_side_angstrom": 11.057, "positions_angstrom": {"Ba": [[7.59, 6.132, 9.504], [2.027, 8.114, 3.825], [5.322, 0.511, 8.747], [5.579, 7.168, 2.409]], "O": [[0.53, 4.366, 2.149], [10.656, 4.216, 7.624], [7.491, 8.944, 5.675], [3.389, 9.782, 9.666], [2.923, 4.94, 4.037], [0.192, 0.57, 4.135], [2.725, 4.576, 0.183], [7.672, 4.149, 7.6], [4.485, 4.322, 1.964], [4.011, 2.514, 4.653], [3.083, 10.467, 6.866], [1.845, 2.747, 3.622], [4.368, 2.679, 10.567], [7.16, 6.709, 7.118], [9.404, 4.172, 9.666], [9.357, 8.696, 2.029], [10.402, 9.163, 4.365], [1.177, 10.154, 2.06], [6.63, 6.484, 4.654], [4.633, 6.368, 6.684], [1.875, 5.387, 6.555], [9.137, 4.923, 5.299], [9.119, 2.342, 0.588], [2.357, 7.899, 6.305], [6.724, 9.888, 1.439], [7.17, 7.575, 0.477], [2.913, 6.968, 8.984], [0.672, 6.162, 10.56], [5.019, 8.837, 7.492], [1.475, 0.622, 10.886], [6.871, 2.971, 3.124], [9.87, 7.179, 6.178], [5.604, 0.659, 3.502], [9.429, 10.8, 0.878], [8.803, 4.82, 2.245], [4.762, 8.441, 4.585], [9.84, 2.309, 6.503], [2.839, 0.066, 3.924], [3.915, 0.001, 1.077], [11.014, 1.274, 1.864], [4.908, 4.907, 9.145], [9.594, 8.921, 7.973], [10.017, 1.534, 9.15], [6.745, 4.364, 0.368], [3.285, 8.415, 1.106], [0.031, 6.462, 8.25], [2.872, 1.479, 8.839], [9.479, 7.943, 10.379], [2.495, 2.333, 1.387], [7.869, 1.316, 8.185], [9.512, 10.841, 6.494], [7.836, 10.103, 9.757], [9.642, 2.783, 3.688], [6.112, 3.945, 5.519], [2.288, 6.227, 1.928], [2.031, 4.103, 8.94], [4.458, 6.378, 0.118], [0.071, 6.176, 4.264], [8.788, 0.107, 3.533], [1.282, 8.46, 10.802], [1.157, 9.132, 8.274], [10.526, 10.415, 9.801], [7.662, 1.57, 5.317], [0.482, 2.966, 10.547], [1.972, 1.884, 6.127], [6.563, 1.69, 0.876], [3.714, 3.762, 6.861], [0.423, 3.978, 5.158], [5.205, 1.003, 6.199]], "Ta": [[3.364, 0.768, 5.624], [9.002, 2.934, 8.063], [1.666, 1.087, 2.716], [9.545, 1.343, 4.908], [9.126, 10.82, 8.548], [2.553, 6.798, 0.145], [2.521, 4.222, 2.274], [11.03, 5.623, 6.235], [2.403, 3.689, 5.422], [8.296, 9.008, 0.447], [0.221, 4.646, 9.471], [10.305, 4.61, 3.458], [2.524, 9.975, 0.209], [4.819, 4.444, 0.055], [5.995, 2.218, 4.754], [5.692, 0.326, 1.72], [2.435, 2.493, 10.224], [5.796, 7.911, 5.994], [3.605, 5.364, 7.844], [9.338, 8.948, 5.925], [11.054, 8.087, 9.298], [7.383, 5.278, 5.902], [7.822, 3.284, 1.545], [10.232, 10.327, 2.683], [10.547, 1.085, 11.004], [2.989, 8.73, 7.751]]}}, "run_times": ["melt and quench on the learned potential PET-MAD-S 1.6 (with VASP's single points, to correct its pressure), 6 runs (97 to 99 atoms): 5,496 to 9,521 s each on 4 vCPUs (AMD EPYC, Intel Xeon).", "r²SCAN+rVV10 relaxation in VASP, 6 runs (97 to 99 atoms): 676 to 3,163 s each on 16 vCPUs (AMD EPYC, Intel Xeon).", "r²SCAN response to a field in VASP, 4 runs (97 to 99 atoms): 1,337 to 3,499 s each on 16 vCPUs (AMD EPYC, Intel Xeon).", "r²SCAN+rVV10 force constants in VASP, 4 runs (97 to 99 atoms): 675 to 1,229 s each on 16 vCPUs (AMD EPYC, Intel Xeon).", "r²SCAN+rVV10 elastic constants in VASP, 6 runs (97 to 99 atoms): 897 to 1,403 s each on 16 vCPUs (AMD EPYC, Intel Xeon).", "HSE06 levels in VASP, 4 runs (97 to 99 atoms): 279 to 482 s each on 16 vCPUs (AMD EPYC, Intel Xeon).", "r²SCAN optical spectrum in VASP, 4 runs (97 to 99 atoms): 706 to 987 s each on 16 vCPUs (AMD EPYC)."]}